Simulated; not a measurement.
{"formula": "Sr2UHfN4", "space_group": "P2/m", "property": "magnetic ground state among collinear orders", "method": {"name": "r²SCAN", "program": "dft", "known_error": "On compounds of Ce, Yb and the actinides in our tests, it told rightly whether a magnet has a net moment or is an antiferromagnet in 29 of 41, and gave moments to 30 of 43 that have no magnetic order. Its competing phases and elements may have used any of our builds. Put on one zero, their energies agreed within 0.13 meV per atom in nine of ten, but about one magnetic run in fifty ended in another state."}, "notes": ["The moments are spins alone, and a site's is that within a sphere whose radius is about 0.4 of its atom's shortest bond.", "A label such as N1 counts that element's sites, in the structure's order.", "The values with spin–orbit coupling rest on a further run, with no atom moved and the spins started along c. All the others leave it out. A small change in an actinide's spin doesn't show that the coupling matters little.", "A partly filled 5f shell has several states in r²SCAN, and a calculation can end in one that is up to 0.1 eV per atom above the lowest, with another gap and another ranking of the magnetic orders. In our tests, r²SCAN's volumes for metals with moments on uranium ran from 4% too small to 7% too large. In our tests against measurement, r²SCAN bound U₂N₃ too strongly, by 0.12 to 0.15 eV per atom, though it had UN's formation energy right.", "The moments on uranium are the spins alone, without the orbital moment, which opposes the spin and is usually as large or larger. The real moments on uranium, and their order, may be quite different, and in many such metals they vanish.", "DFT can miss strong correlation in the 5f bands of uranium, so the real states at the Fermi level may be quite different.", "r²SCAN can give a metal moments that are too large, or that the real one lacks, and can choose the wrong order."], "caution": "Some of these results are doubtful; see the notes after them.", "structure": {"cell": {"a": 5.945, "b": 3.467, "c": 6.244, "beta": 108.03}, "sites": [["Sr", "1a", 0, 0, 0], ["Sr", "1e", 0.5, 0.5, 0], ["U", "1f", 0, 0.5, 0.5], ["Hf", "1g", 0.5, 0, 0.5], ["N", "2m", 0.2436, 0, 0.6977], ["N", "2n", 0.2706, 0.5, 0.3045]], "relaxed_in": "r²SCAN", "starting_structure": "a calculated one from the Alexandria database"}, "values": {"magnetic_order": "antiferromagnetic", "kind_of_order_is_decided_in_this_method": false, "net_moment_μB_per_formula_unit": 0.0, "site_moments_μB": {"U": [1.23, -1.23], "N1": [0.06, -0.06], "N2": [0.04, -0.04]}, "with_spin_orbit": {"sizes_of_spin_moments_μB": {"U": 1.09}}, "without_it_on_the_same_k_points": {"sizes_of_spin_moments_μB": {"U": 1.22}}, "list_of_orders": [{"order": "the ground state's order (spins opposed in none of the U–U pairs at 3.47 Å, none at 5.95 Å and all at 6.24 Å)", "energy_meV_per_magnetic_atom": -3.1}, {"order": "spins opposed in none of the U–U pairs at 3.47 Å, none at 5.95 Å and half at 6.24 Å", "energy_meV_per_magnetic_atom": -1.2}, {"order": "parallel spins", "energy_meV_per_magnetic_atom": 0}, {"order": "spins opposed in none of the U–U pairs at 3.47 Å, all at 5.95 Å and none at 6.24 Å", "energy_meV_per_magnetic_atom": 3.7}, {"order": "spins opposed in all of the U–U pairs at 3.47 Å, all at 5.95 Å and none at 6.24 Å", "energy_meV_per_magnetic_atom": 54}]}, "ground_state": {"method": "r²SCAN", "program": "dft", "energy_above_hull_meV_per_atom": 24}, "notes_on_the_results": {"notes": ["By their coarse meshes of k-points, the list's energies can be several meV off.", "The magnetic order is undecided, since the lowest states are too close to rank with confidence. One of them has a net moment of 1.6 μB per formula unit, and the values are for another. Spins are parallel out to 5.95 Å, and opposed in all of the U–U pairs at 6.24 Å and in none at 6.88 Å. The spins form alternating (001) layers, 5.9 Å apart.", "This is the lowest state found from 12 collinear starts. The list's distances and energies, per U, are from rougher runs with fewer k-points, on the structure relaxed from parallel spins. With the full k-points, and relaxed only where that promised a gain, this state lies 3.0 meV per U below parallel spins. Relaxing this order promised next to no gain, so its structure is the one to which the parallel start relaxed. The list leaves out further states, from +3.7 up.", "Spin–orbit coupling takes the ground state's density of states at the Fermi level from 0.36 to 0.47 per eV per atom."]}}